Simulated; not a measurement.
{"formula": "MgZr5Zn4", "space_group": "P4/mmm", "property": "relaxed structure and formation energy", "method": {"name": "r²SCAN", "program": "dft", "known_error": "On alloys and other crystals with few anions or none in our tests, it missed measured formation enthalpies by 0.05 eV per atom and volumes by 1.5% on average. Its competing phases and elements may have used any of our builds. Put on one zero, their energies agreed within 0.13 meV per atom in nine of ten, but about one magnetic run in fifty ended in another state."}, "notes": ["The hull is built from a list of measured and predicted phases of these elements, in the same method. Most of those were relaxed by a learned potential and then loosely by DFT, which in a few left the potential's cell as it was.", "In our tests the cohesive energies of 22 transition metals missed by 0.4 eV per atom on average, and a compound carries its elements' errors in proportion.", "The states at the Fermi level are averaged over about 0.1 eV.", "A label such as Zr1 counts that element's sites, in the structure's order.", "The formation energy is relative to hcp Mg, ω-Zr (lower in r²SCAN than its usual form) and hcp Zn.", "Our list of phases has no other structure of this formula, so none was compared."], "structure": {"cell": {"a": 3.349, "c": 16.966}, "sites": [["Mg", "1a", 0, 0, 0], ["Zr", "1d", 0.5, 0.5, 0.5], ["Zr", "2h", 0.5, 0.5, 0.1113], ["Zr", "2h", 0.5, 0.5, 0.306], ["Zn", "2g", 0, 0, 0.2076], ["Zn", "2g", 0, 0, 0.4029]], "relaxed_in": "r²SCAN", "before_relaxation": {"source": "a calculated one from the Alexandria database", "space_group": "P4/mmm", "cell": {"a": 3.365, "c": 17.037}, "sites": [["Mg", "1a", 0, 0, 0], ["Zr", "1d", 0.5, 0.5, 0.5], ["Zr", "2h", 0.5, 0.5, 0.1106], ["Zr", "2h", 0.5, 0.5, 0.3055], ["Zn", "2g", 0, 0, 0.2069], ["Zn", "2g", 0, 0, 0.4027]]}}, "values": {"formation_energy_eV_per_atom": -0.233, "energy_above_hull_meV_per_atom": 29, "cohesive_energy_eV_per_atom": 3.84, "band_gap_eV": 0.0, "states_at_fermi_level_per_eV_per_atom": 0.24, "unenhanced_sommerfeld_coefficient_mJ_per_K2_per_mol_of_atoms": 0.57, "density_g_per_cm3": 6.48, "volume_Å3_per_atom": 19.02, "magnetic_order": "none", "dimensions_of_bonding": 3, "is_polar": false, "nearest_neighbours_Å": {"Zr–Zn": 2.88, "Mg–Zr": 3.03}, "neighbours": {"Mg": "8 Zr at 3.03 Å and 4 Mg at 3.35 Å", "Zr1": "8 Zn at 2.88 Å and 6 Zr (2 at 3.29 and 4 at 3.35 Å)", "Zr2": "4 Zn at 2.88 Å, 4 Mg at 3.03 Å and 6 Zr (1 at 3.30, 4 at 3.35 and 1 at 3.78 Å)", "Zr3": "8 Zn (4 at 2.88 and 4 at 2.90 Å) and 6 Zr (1 at 3.29, 1 at 3.30 and 4 at 3.35 Å)", "Zn1": "8 Zr (4 at 2.88 and 4 at 2.90 Å) and 5 Zn (1 at 3.31 and 4 at 3.35 Å)", "Zn2": "8 Zr at 2.88 Å and 6 Zn (1 at 3.29, 1 at 3.31 and 4 at 3.35 Å)"}, "shortest_distances_of_other_pairs_Å": {"Mg–Zn": 3.52}, "lowest_mixture_of_other_formulas": [{"formula": "ZrZn", "space_group": "Pm-3m", "share_of_atoms": 0.8, "formation_energy_eV_per_atom": -0.322, "structure_is_from": "the Materials Project"}, {"formula": "MgZr", "space_group": "P4/nmm", "share_of_atoms": 0.2, "formation_energy_eV_per_atom": -0.023, "structure_is_from": "OQMD"}], "energy_above_that_mixture_meV_per_atom": 29}, "notes_on_the_results": {"notes": ["DFT reaches this structure both by itself and after a learned potential has taken the relaxation's first steps. No distortion of lower symmetry was looked for, except any that an order of spins or orbitals brings, so the crystal may be unstable against one.", "No lower state came from starting with parallel or opposed spins.", "It has no gap, as the valence and conduction bands overlap, by at least 0.54 eV."]}, "run_times": {"relaxation_and_ground_state": ["The learned potential PET-MAD, first guess at the structure, which DFT may not use (10 atoms): 10 s on 4 vCPUs (Intel Xeon).", "r²SCAN single point, 8 runs (10 atoms): from 11 s (256 k-points, light settings) to 42 s (256 k-points, spin-polarised, light settings) on 4 vCPUs, summing to 2.9 min.", "r²SCAN single point, 4 runs (20 atoms, 128 k-points, spin-polarised, light settings): 11 to 18 s each on 16 vCPUs (AMD EPYC), summing to 55 s.", "r²SCAN relaxation, 3 runs (10 atoms): from 9 s (256 k-points, 4 steps) to 36 s (196 k-points, spin-polarised, 9 steps) on 16 vCPUs (AMD EPYC), summing to 74 s.", "r²SCAN relaxation (10 atoms, 72 k-points, 4 steps): 17 s on 4 vCPUs (Intel Xeon).", "r²SCAN single point with band energies, 2 runs (10 atoms, 288 k-points): 11 s (bands at 141 k-points) and 15 s (bands at 368 k-points) on 16 vCPUs (AMD EPYC).", "r²SCAN single point with band energies, 2 runs (10 atoms, 288 k-points): 14 s (bands at 13 k-points) and 19 s (bands at 9 k-points) on 4 vCPUs.", "Together these used 57 vCPU-minutes."]}}